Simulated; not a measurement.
{"formula": "Y5ScN6", "space_group": "C2/m", "property": "self-trapping of a carrier as a small polaron", "of": {"carrier": "hole"}, "method": {"name": "r²SCAN supercell at one k-point, searched from several distortions in PBEsol, with the carrier's self-interaction avoided by taking its energy from an orbital of the distorted, neutral cell and its forces from a run with a twentieth of it", "program": "VASP 6.6.1, with our DFT code for the permittivities", "known_error": "In 34 cases in oxides and halides, of which only three were free holes, it agreed with measurement on whether a carrier traps itself."}, "notes": ["A starting distortion around a single atom was calculated for N and Y, and for no other element. A lower state may have been missed, since the starting structures covered two of the three sites of Y.", "Only a few of the crystal's bonds and sites were distorted, so a trap elsewhere isn't ruled out."], "structure": {"cell": {"a": 5.923, "b": 10.26, "c": 5.92, "beta": 109.47}, "sites": [["Y", "2a", 0, 0, 0], ["Y", "4g", 0, 0.335, 0], ["Y", "4h", 0, 0.1669, 0.5], ["Sc", "2d", 0, 0.5, 0.5], ["N", "4i", 0.2568, 0, 0.7452], ["N", "8j", 0.2443, 0.3375, 0.7455]], "relaxed_in": "r²SCAN", "starting_structure": "a calculated one from the Alexandria database"}, "values": {"trapping_energy_eV": 0.0}, "ground_state": {"method": "r²SCAN", "program": "our DFT code", "energy_above_hull_meV_per_atom": 35, "magnetic_order": "none"}, "notes_on_the_results": {"notes": ["The supercell has 60 atoms, and its images lie 9.7 Å apart. In that cell, at one mean-value k-point, away from Γ, VASP relaxed four starting distortions with PBEsol, in which none bound the hole, and then the likeliest of them with r²SCAN. In r²SCAN, at that k-point, the undistorted cell's highest filled orbital is 73% on N and 25% on Y, counting only what lies within spheres about the atoms.", "No self-trapped hole was found. From the likeliest starting structure it spread too far to count as localised in both functionals, even when the forces that it exerts on the atoms were artificially increased. So the trapping energy is given as 0. A large polaron, wider than the cell, isn't ruled out.", "The remaining notes are on the crystal's structure and ground state.", "At its size, the gap in r²SCAN is typically 20 to 40% too narrow, by our tests, and can be under half the real one."]}, "run_times": {"this_property": ["Our DFT code, r²SCAN single point (12 atoms, 4×4×4 k-mesh): 7 s on 4 vCPUs (AMD EPYC).", "Our DFT code, r²SCAN DFPT Γ-point phonons, permittivity and Born charges with their ground state (12 atoms, 135 k-points, 525-point k-mesh for the density and further k-points of its own for the field's response): 1.7 min on 16 vCPUs (AMD EPYC).", "pydefect, finite-size charge corrections, 3 runs: 2 s each on 4 vCPUs (Intel Xeon), summing to 6 s."]}}